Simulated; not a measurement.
{"material": "amorphous SiO₂/largely crystalline HfO₂ with an oxide layer of 50% Ba and 50% P", "family": "dipole layers between amorphous silica and largely crystalline hafnia", "design": {"dopant": "P", "codopant": "Ba", "share": 50}, "added_cations_1e14_per_cm2": {"Ba": 3.63, "P": 3.63}, "method": "Learned potentials made this structure. NEP89 quenched the two films, and PET-MAD relaxed them, and then, with every mass set to 25 u, melted the middle of the stack at 5000 K, held it at 3200 K for 4.5 ps, cooled it to 1400 K in 9 ps and then to 100 K, and relaxed it. r²SCAN at 500 eV (PAW, Γ point, dipole correction) then relaxed it for up to 12 steps, towards 0.12 eV/Å. Atoms tagged 0 stayed where the potentials put them, and those tagged 2 moved as one body. The undoped stacks' and crystalline oxides' values were calculated beforehand in the DFT code, with the same PAW files. A threshold shift is the vacuum step of a blank, which is the same stack with a layer of HfO₂, less this stack's. In trials with P alone, no chain of bonds joined the silica to the hafnia in 3 of 16 cells. The shift of such a cell is that of two separate faces with the oxide between them, and not of a bonded gate stack.", "check_against_measurements": "This method missed its check: for six elements, differences between mean shifts were 0.32 V off, where 0.25 was allowed and predicting no change gives 0.44. That supports a large change's direction, and not its size. The other quantities are unchecked. No measured shift was compared for Ba. No measured shift was compared for P.", "limits": "There is no silicon channel, gate metal or fixed charge, and the layer was put at the interface by hand. The potentials have no explicit long-range electrostatics. PET-MAD's energies favour large dipoles more than r²SCAN's do, so it probably exaggerates differences between layers. The slab's free faces can set its gap. The melt's height is fixed by an assumed volume for each oxide, which the added thickness mostly repeats.", "note": "This is one small glass. Its step scatters from glass to glass by 0.6 to 1.2 V, depending on the layer, so only the mean of many is a prediction. A state's shares are as the DFT code divides it among the atoms, and another division would give other shares.", "zero_of_the_shifts": "The blank only adds HfO₂ to HfO₂, which should shift nothing, yet its vacuum step lies 0.26 ± 0.05 V from that of the stack with no layer, for an unknown cause. So the zero of these shifts is unsure by about that much, and those from the blank were mostly more negative than the measured ones.", "threshold_shift_of_all_cells_V": {"mean": -0.84, "standard_error": 0.082, "cells": 128, "mean_from_the_stack_with_no_layer": -0.575}, "r2SCAN": {"vacuum_step_hafnia_less_silica_eV": -0.016, "slab_gap_eV": 4.127, "highest_filled_state_shares": {"Si": 0.0, "O": 0.95, "Hf": 0.05, "Ba": 0.0, "P": 0.0}, "lowest_empty_state_shares": {"Si": 0.22, "O": 0.71, "Hf": 0.05, "Ba": 0.02, "P": 0.0}, "threshold_shift_V": -1.464, "largest_force_left_eV_per_angstrom": 0.068, "dopants": {"Ba": {"effective_coordination_number": 6.07, "oxygen_bond_angstrom": 2.722, "share_of_its_oxygens_on_Si": 0.35, "share_of_its_oxygens_on_Hf": 0.52}, "P": {"effective_coordination_number": 3.88, "oxygen_bond_angstrom": 1.539, "share_of_its_oxygens_on_Si": 0.12, "share_of_its_oxygens_on_Hf": 0.69}}, "Si_O_Si_bridges": 45, "oxygens_on_one_Si": 6, "O_O_bonds": 0}, "structure_from_the_learned_potentials": {"cell_angstrom": [10.5, 10.5, 30.0], "elements": "Si O Si O O O O O O Si O O Si O O O Si O O O Si O O O Si O O O O O Si O Si Si Si Si Si Si O O O O O Si Si O O O Si O O Si O Si Si O O Si O Si O O O O Si O O O O O Si O O Hf O O O O O O O O Hf Hf O Hf O O Hf O O O O O O O O O Hf Hf Hf Hf Hf Hf Hf O Hf O O O O O Hf Hf Hf Hf O O O Hf O O O Hf O O O Hf O O O O O Hf Hf O O O O Hf O Hf O O Ba O O O O Ba O O Ba O P O O O Ba P P O O O P O", "tags": "0010100110000100011111110000010100001110001101101101011001100100011011102112212211121121212121122212121112211112112122112222112222121221121212211111111111111111111111", "positions_angstrom": [[4.132, 8.754, 5.944], [2.688, 8.373, 5.242], [7.992, 0.066, 12.771], [7.721, 10.191, 6.305], [9.118, 9.461, 12.453], [3.812, 10.216, 6.552], [1.936, 1.716, 6.062], [4.188, 3.162, 10.167], [4.108, 9.435, 11.989], [5.612, 3.394, 6.656], [0.353, 2.418, 8.152], [10.269, 0.332, 6.658], [8.254, 7.881, 8.479], [9.386, 2.85, 10.326], [8.756, 3.938, 7.914], [3.432, 5.638, 8.362], [9.342, 2.672, 8.746], [2.633, 1.439, 11.163], [4.807, 1.3, 12.724], [6.782, 3.088, 10.776], [4.031, 8.034, 11.214], [5.87, 5.357, 9.871], [8.772, 4.206, 12.344], [1.616, 6.26, 10.293], [0.407, 1.832, 6.614], [3.043, 1.366, 8.332], [9.001, 9.326, 8.462], [4.945, 4.82, 6.232], [0.233, 7.231, 5.563], [3.229, 6.96, 12.169], [9.237, 6.753, 6.002], [3.338, 8.06, 9.755], [8.638, 3.799, 6.287], [2.546, 6.866, 8.987], [3.883, 5.871, 6.807], [1.753, 7.31, 6.089], [1.626, 6.61, 11.933], [8.069, 5.487, 13.181], [4.889, 0.625, 10.128], [9.83, 2.774, 5.786], [2.514, 5.866, 5.912], [5.71, 3.415, 8.26], [2.332, 0.936, 13.805], [3.222, 1.784, 12.753], [7.04, 8.724, 6.086], [6.871, 5.915, 12.149], [8.875, 9.924, 16.509], [8.46, 1.379, 8.268], [5.636, 3.764, 9.804], [8.431, 1.597, 12.354], [4.424, 7.41, 6.832], [9.896, 8.193, 13.163], [5.634, 8.903, 5.282], [6.614, 6.535, 10.683], [8.232, 2.956, 11.46], [9.16, 6.843, 7.625], [8.917, 5.226, 5.574], [3.61, 1.646, 9.867], [7.888, 7.191, 9.907], [3.354, 1.25, 6.763], [6.888, 8.104, 7.608], [0.675, 7.895, 12.182], [7.098, 3.296, 5.99], [4.581, 2.198, 6.252], [8.854, 0.055, 7.418], [6.693, 10.192, 11.903], [7.694, 0.059, 14.373], [1.863, 7.658, 7.709], [9.006, 6.821, 13.187], [5.568, 7.703, 10.943], [5.162, 0.138, 11.664], [8.114, 7.74, 5.339], [9.163, 1.526, 24.704], [5.748, 1.862, 17.962], [5.077, 5.098, 20.418], [6.354, 1.523, 24.754], [9.164, 5.028, 24.701], [3.24, 3.883, 18.853], [1.424, 3.275, 22.942], [3.919, 8.524, 24.705], [0.671, 4.118, 18.122], [10.296, 8.657, 14.642], [0.551, 4.534, 20.006], [10.458, 10.273, 24.33], [9.275, 1.718, 15.45], [9.838, 8.073, 16.538], [3.914, 1.531, 24.7], [7.996, 2.465, 18.797], [7.791, 1.525, 23.231], [8.043, 6.912, 16.494], [3.955, 6.774, 22.745], [9.051, 7.993, 18.675], [9.17, 8.526, 24.704], [6.044, 3.801, 17.749], [3.658, 4.587, 16.524], [3.911, 5.028, 24.705], [6.353, 5.024, 24.755], [3.949, 3.282, 22.745], [2.038, 8.125, 19.151], [5.208, 6.775, 24.331], [4.75, 5.258, 18.023], [2.542, 5.026, 23.229], [9.685, 7.37, 20.485], [1.123, 0.65, 19.683], [4.608, 7.078, 20.765], [6.674, 3.275, 22.941], [10.461, 6.775, 24.326], [2.28, 4.709, 21.14], [8.061, 8.415, 21.076], [7.819, 1.609, 21.128], [1.405, 1.42, 17.902], [9.2, 3.274, 22.747], [3.927, 3.509, 20.682], [2.335, 3.226, 17.21], [7.791, 5.025, 23.23], [4.378, 10.452, 20.432], [9.203, 10.273, 22.747], [1.104, 5.026, 24.752], [3.737, 6.945, 18.943], [7.427, 9.223, 19.326], [1.104, 1.524, 24.758], [6.36, 8.526, 24.756], [6.677, 10.274, 22.938], [5.203, 3.275, 24.328], [6.541, 8.657, 17.496], [3.04, 8.37, 21.076], [6.679, 6.776, 22.944], [5.211, 10.273, 24.329], [1.427, 10.275, 22.942], [3.954, 10.272, 22.748], [5.617, 8.739, 20.512], [9.204, 6.776, 22.744], [2.986, 10.045, 19.064], [2.546, 8.526, 23.231], [2.54, 1.526, 23.231], [4.905, 1.934, 20.006], [2.525, 1.438, 20.971], [1.43, 6.777, 22.936], [8.925, 0.207, 19.393], [10.454, 3.274, 24.331], [1.13, 8.431, 17.348], [7.795, 8.525, 23.232], [1.11, 8.524, 24.754], [9.322, 5.386, 20.408], [2.755, 10.162, 15.994], [1.125, 5.552, 13.174], [0.021, 6.212, 15.58], [3.098, 3.334, 13.046], [10.171, 2.196, 20.15], [0.43, 2.655, 13.416], [7.473, 4.896, 14.504], [2.493, 6.549, 15.025], [4.647, 5.06, 14.199], [6.588, 6.435, 18.585], [8.676, 1.668, 19.891], [0.954, 6.539, 19.725], [5.992, 0.118, 19.043], [1.346, 4.184, 15.316], [8.628, 4.169, 16.819], [8.275, 0.622, 15.755], [6.696, 7.165, 17.221], [5.517, 6.556, 16.429], [7.034, 1.161, 16.484], [0.603, 9.196, 20.147], [1.291, 5.684, 14.874], [3.99, 1.813, 17.033]]}, "structure_after_r2SCAN": {"cell_angstrom": [10.5, 10.5, 30.0], "elements": "Si O Si O O O O O O Si O O Si O O O Si O O O Si O O O Si O O O O O Si O Si Si Si Si Si Si O O O O O Si Si O O O Si O O Si O Si Si O O Si O Si O O O O Si O O O O O Si O O Hf O O O O O O O O Hf Hf O Hf O O Hf O O O O O O O O O Hf Hf Hf Hf Hf Hf Hf O Hf O O O O O Hf Hf Hf Hf O O O Hf O O O Hf O O O Hf O O O O O Hf Hf O O O O Hf O Hf O O Ba O O O O Ba O O Ba O P O O O Ba P P O O O P O", "tags": "0010100110000100011111110000010100001110001101101101011001100100011011102112212211121121212121122212121112211112112122112222112222121221121212211111111111111111111111", "positions_angstrom": [[4.132, 8.754, 5.944], [2.688, 8.373, 5.242], [8.008, 0.222, 12.619], [7.721, 10.191, 6.305], [9.133, 9.67, 12.142], [3.812, 10.216, 6.552], [1.936, 1.716, 6.062], [4.125, 3.303, 10.094], [4.081, 9.586, 11.888], [5.612, 3.394, 6.656], [0.353, 2.418, 8.152], [10.269, 0.332, 6.658], [8.254, 7.881, 8.479], [9.378, 2.908, 10.304], [8.756, 3.938, 7.914], [3.432, 5.638, 8.362], [9.342, 2.672, 8.746], [2.621, 1.577, 11.122], [4.793, 1.453, 12.674], [6.742, 3.26, 10.744], [4.028, 8.181, 11.12], [5.8, 5.486, 9.814], [8.781, 4.433, 12.168], [1.61, 6.28, 10.232], [0.407, 1.832, 6.614], [3.043, 1.366, 8.332], [9.001, 9.326, 8.462], [4.945, 4.82, 6.232], [0.233, 7.231, 5.563], [3.232, 7.104, 12.056], [9.237, 6.753, 6.002], [3.338, 8.114, 9.666], [8.638, 3.799, 6.287], [2.546, 6.866, 8.987], [3.883, 5.871, 6.807], [1.753, 7.31, 6.089], [1.63, 6.766, 11.82], [8.13, 5.713, 13.044], [4.903, 0.793, 10.085], [9.83, 2.774, 5.786], [2.514, 5.866, 5.912], [5.71, 3.415, 8.26], [2.335, 1.264, 13.76], [3.238, 2.029, 12.674], [7.04, 8.724, 6.086], [6.829, 6.065, 12.101], [9.063, 10.284, 16.343], [8.46, 1.379, 8.268], [5.586, 3.887, 9.766], [8.35, 1.792, 12.301], [4.424, 7.41, 6.832], [9.921, 8.432, 12.891], [5.634, 8.903, 5.282], [6.569, 6.65, 10.632], [8.2, 3.132, 11.403], [9.16, 6.843, 7.625], [8.917, 5.226, 5.574], [3.595, 1.764, 9.833], [7.9, 7.216, 9.902], [3.354, 1.25, 6.763], [6.888, 8.104, 7.608], [0.714, 8.089, 11.942], [7.098, 3.296, 5.99], [4.581, 2.198, 6.252], [8.854, 0.055, 7.418], [6.664, 10.324, 11.836], [7.818, 0.139, 14.221], [1.863, 7.658, 7.709], [9.03, 7.058, 12.927], [5.572, 7.865, 10.853], [5.147, 0.292, 11.615], [8.114, 7.74, 5.339], [9.436, 1.92, 24.293], [5.943, 2.234, 17.652], [5.356, 5.461, 20.003], [6.627, 1.918, 24.344], [9.437, 5.422, 24.291], [3.487, 4.232, 18.482], [1.697, 3.669, 22.532], [4.192, 8.919, 24.294], [0.904, 4.436, 17.859], [10.343, 8.951, 14.335], [0.774, 4.849, 19.724], [10.731, 10.667, 23.92], [9.33, 2.0, 15.127], [10.013, 8.427, 16.264], [4.187, 1.925, 24.289], [8.232, 2.764, 18.391], [8.064, 1.92, 22.82], [8.174, 7.352, 16.047], [4.228, 7.168, 22.335], [9.25, 8.289, 18.296], [9.443, 8.921, 24.294], [6.248, 4.16, 17.367], [3.83, 4.896, 16.158], [4.184, 5.423, 24.295], [6.626, 5.418, 24.345], [4.222, 3.676, 22.334], [2.251, 8.445, 18.798], [5.481, 7.169, 23.92], [4.942, 5.609, 17.631], [2.816, 5.42, 22.818], [9.921, 7.71, 20.124], [1.311, 0.974, 19.33], [4.864, 7.426, 20.361], [6.947, 3.67, 22.531], [10.734, 7.169, 23.916], [2.573, 5.113, 20.748], [8.32, 8.81, 20.677], [8.047, 1.998, 20.729], [1.59, 1.733, 17.553], [9.473, 3.668, 22.337], [4.197, 3.894, 20.292], [2.524, 3.528, 16.889], [8.064, 5.42, 22.82], [4.587, 10.769, 20.055], [9.476, 10.668, 22.336], [1.377, 5.42, 24.342], [3.957, 7.291, 18.56], [7.662, 9.591, 18.94], [1.377, 1.918, 24.348], [6.633, 8.921, 24.346], [6.95, 10.668, 22.528], [5.476, 3.67, 23.918], [6.672, 9.029, 17.136], [3.322, 8.775, 20.672], [6.952, 7.171, 22.534], [5.484, 10.668, 23.918], [1.7, 10.67, 22.532], [4.227, 10.666, 22.337], [5.876, 9.072, 20.117], [9.477, 7.171, 22.334], [3.19, 10.38, 18.675], [2.819, 8.921, 22.82], [2.813, 1.92, 22.821], [5.116, 2.272, 19.65], [2.727, 1.793, 20.572], [1.703, 7.171, 22.526], [9.222, 0.559, 19.059], [10.727, 3.668, 23.92], [1.339, 8.78, 17.011], [8.068, 8.92, 22.821], [1.384, 8.918, 24.343], [9.536, 5.72, 20.042], [3.08, 10.457, 15.815], [1.096, 5.747, 13.025], [0.135, 6.507, 15.395], [3.164, 3.594, 12.856], [10.401, 2.581, 19.785], [0.432, 2.894, 13.254], [7.627, 5.118, 14.394], [2.577, 6.785, 14.751], [4.77, 5.331, 13.926], [6.792, 6.767, 18.135], [8.926, 2.023, 19.514], [1.181, 6.862, 19.38], [6.226, 0.473, 18.712], [1.418, 4.439, 15.127], [8.819, 4.631, 16.673], [8.389, 0.888, 15.516], [6.844, 7.555, 16.798], [5.644, 6.964, 16.022], [7.124, 1.421, 16.18], [0.82, 9.493, 19.804], [1.37, 5.93, 14.686], [4.194, 2.15, 16.72]]}, "run_times": ["melt and quench of 2 cells with the learned potential PET-MAD, 64 runs (166 atoms): 2,567 to 7,205 s each on 4 vCPUs (AMD EPYC, Intel Xeon).", "r²SCAN relaxation, 128 runs (166 atoms): 124 to 1,775 s each on 16 vCPUs (AMD EPYC, Intel Xeon).", "HSE06 single point, 4 runs (166 atoms): 391 to 830 s each on 16 vCPUs (AMD EPYC)."]}